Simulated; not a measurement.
{"formula": "Ba3Pt2Bi4", "space_group": "C2/m", "property": "relaxed structure and formation energy", "method": {"name": "r²SCAN+rVV10", "program": "dft"}, "notes": ["DFT took every step of the relaxation. No distortion of lower symmetry was looked for, except any that an order of spins or orbitals brings, so the crystal may be unstable against one.", "The values with spin–orbit coupling rest on a further run, with no atom moved. All the others leave it out. In our tests on four compounds of Pb, formation energies lay 0.12 eV per atom below measured enthalpies on average without the coupling, and 0.03 below with it.", "The hull is built from a list of measured and predicted phases of these elements, in the same method. Most of those were relaxed by a learned potential and then loosely by DFT, which in a few left the potential's cell as it was.", "In our tests the cohesive energies of 22 transition metals missed by 0.4 eV per atom on average, and a compound carries its elements' errors in proportion.", "Without spin–orbit coupling, which lowers free atoms of Tl, Pb, Bi and Po, the cohesive energy is too high.", "The states at the Fermi level are averaged over about 0.1 eV.", "A label such as Ba1 counts that element's sites, in the structure's order.", "The formation energy is relative to bcc Ba, fcc Pt and rhombohedral Bi."], "caution": "Some of these results are doubtful; see the notes after them.", "structure": {"cell": {"a": 12.755, "b": 4.901, "c": 9.688, "beta": 98.42}, "sites": [["Ba", "2a", 0, 0, 0], ["Ba", "4i", 0.3335, 0, 0.3443], ["Pt", "4i", 0.3777, 0, 0.6913], ["Bi", "4i", 0.0479, 0, 0.3607], ["Bi", "4i", 0.3001, 0, 0.9361]], "relaxed_in": "r²SCAN+rVV10", "before_relaxation": {"source": "a calculated one from the Alexandria database", "space_group": "C2/m", "cell": {"a": 12.946, "b": 4.958, "c": 9.882, "beta": 97.85}, "sites": [["Ba", "2a", 0, 0, 0], ["Ba", "4i", 0.3329, 0, 0.3452], ["Pt", "4i", 0.3766, 0, 0.6888], ["Bi", "4i", 0.0476, 0, 0.3596], ["Bi", "4i", 0.2993, 0, 0.9331]]}}, "values": {"formation_energy_eV_per_atom": -0.838, "energy_above_hull_meV_per_atom": 39, "cohesive_energy_eV_per_atom": 4.07, "band_gap_eV": 0.0, "states_at_fermi_level_per_eV_per_atom": 0.24, "unenhanced_sommerfeld_coefficient_mJ_per_K2_per_mol_of_atoms": 0.57, "density_g_per_cm3": 9.08, "volume_Å3_per_atom": 33.28, "magnetic_order": "none", "formation_energy_with_spin_orbit_eV_per_atom": -0.802, "band_gap_with_spin_orbit_eV": 0.0, "states_at_fermi_level_with_spin_orbit_per_eV_per_atom": 0.2, "dimensions_of_bonding": 3, "is_polar": false, "nearest_neighbours_Å": {"Pt–Bi": 2.7, "Ba–Pt": 3.33, "Ba–Bi": 3.46}, "neighbours": {"Ba1": "8 Bi (2 at 3.46, 4 at 3.52 and 2 at 3.97 Å) and 4 Pt at 4.00 Å", "Ba2": "4 Pt (1 at 3.33, 2 at 3.62 and 1 at 3.75 Å) and 8 Bi at 3.66 to 3.92 Å", "Pt": "3 Bi at 2.70 Å and 6 Ba at 3.33 to 4.00 Å", "Bi1": "2 Pt at 2.70 Å (130° apart), 1 Bi at 3.12 Å and 6 Ba at 3.46 to 3.90 Å", "Bi2": "1 Pt at 2.70 Å, 2 Bi at 3.10 Å and 6 Ba at 3.52 to 3.97 Å"}, "lowest_mixture_of_other_formulas": [{"formula": "BaPt2Bi2", "space_group": "P2_1/m", "share_of_atoms": 0.463, "formation_energy_eV_per_atom": -0.691, "structure_is_by_analogy": true}, {"formula": "Ba11Bi10", "space_group": "Immm", "share_of_atoms": 0.389, "formation_energy_eV_per_atom": -1.142, "structure_is_by_analogy": true}, {"formula": "BaPtBi2", "space_group": "Cmcm", "share_of_atoms": 0.148, "formation_energy_eV_per_atom": -0.758, "structure_is_by_analogy": true}], "energy_above_that_mixture_meV_per_atom": 39, "lower_form_from_a_second_start": {"space_group": "C2/m", "cell": {"a": 13.121, "b": 4.937, "c": 9.377, "beta": 98.35}, "sites": [["Ba", "2a", 0, 0, 0], ["Ba", "4i", 0.3506, 0, 0.3412], ["Pt", "4i", 0.4157, 0, 0.7268], ["Bi", "4i", 0.0823, 0, 0.3883], ["Bi", "4i", 0.2736, 0, 0.9075]]}}, "notes_on_the_results": {"notes": ["Started from a learned potential's guess instead, DFT relaxes the crystal into another form, with space group C2/m and 33.39 Å³ per atom, which is 15 meV per atom lower.", "Neighbours in that form: Ba1 has 4 Pt at 3.61 Å and 8 Bi (2 at 3.64, 2 at 3.81 and 4 at 3.86 Å). Ba2 has 2 Pt at 3.22 and 3.59 Å and 8 Bi at 3.56 to 4.05 Å. Pt has 3 Bi at 2.70 Å and 4 Ba (1 at 3.22, 1 at 3.59 and 2 at 3.61 Å). Bi1 has 2 Pt at 2.70 Å (133° apart), 1 Bi at 3.22 Å and 6 Ba at 3.56 to 3.89 Å. Bi2 has 1 Pt at 2.70 Å, 2 Bi at 3.13 Å and 6 Ba at 3.62 to 4.05 Å.", "The other values and the later notes are of the crystal, and not of that form.", "Another structure of this formula, one from Alexandria in space group C2/m too but with its atoms arranged differently, lies 15 meV per atom below the crystal. That structure has a formation energy of −0.853 eV per atom and 33.4 Å³ per atom, and is listed with 9 atoms in its primitive cell. On its own mesh of k-points, that structure's gap is zero in r²SCAN+rVV10.", "No moments survive from a start with parallel spins.", "It has no gap, as the valence and conduction bands overlap, by at least 0.61 eV.", "With spin–orbit coupling it has no gap, as the valence and conduction bands overlap by at least 0.48 eV. Without it there is none, as they overlap by at least 0.61 eV. The two overlaps come from different k-points, so a change in them needn't all be the coupling's."], "on_the_method": {"known_error": "On compounds with a large volume per atom in our tests, it missed measured formation enthalpies by 0.06 eV per atom and volumes by 1.7% on average. Its competing phases and elements may have used any of our builds. Put on one zero, their energies agreed within 0.13 meV per atom in nine of ten, but about one magnetic run in fifty ended in another state."}}, "run_times": {"relaxation_and_ground_state": ["The learned potential PET-MAD, first guess at the structure, which DFT may not use (9 atoms): 10 s on 4 vCPUs (AMD EPYC).", "r²SCAN+rVV10 single point, 4 runs (9 atoms): from 16 s (30 k-points, spin-polarised) to 17 s (120 k-points, light settings) on 4 vCPUs (AMD EPYC), summing to 66 s.", "r²SCAN+rVV10 single point, 4 runs (9 atoms): from 10 s (120 k-points, spin-polarised, light settings) to 13 s (320 k-points) on 16 vCPUs (AMD EPYC), summing to 46 s.", "r²SCAN+rVV10 relaxation, 3 runs (9 atoms): from 12 s (60 k-points, 7 steps) to 24 s (162 k-points, 8 steps) on 16 vCPUs (AMD EPYC), summing to 54 s.", "r²SCAN+rVV10 single point with band energies, 3 runs (9 atoms, 162 k-points): from 8 s (bands at 15 k-points) to 16 s (bands at 229 k-points) on 16 vCPUs (AMD EPYC), summing to 34 s.", "r²SCAN+rVV10 single point with density of states (9 atoms, 60 k-points, 480-point k-mesh for the density of states): 14 s on 16 vCPUs (AMD EPYC).", "r²SCAN+rVV10+SOC single point with density of states (9 atoms, 60 k-points, 480-point k-mesh for the density of states): 41 s on 16 vCPUs (AMD EPYC).", "r²SCAN+rVV10+SOC single point with band energies (9 atoms, 60 k-points, bands at 13 k-points): 15 s on 16 vCPUs (AMD EPYC).", "Together these used 59 vCPU-minutes."]}}